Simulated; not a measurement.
{"material": "amorphous Si₈₈Ti₁₂ oxide", "family": "silicate glasses and oxynitrides", "design": {"base": "Si", "second": "Ti", "second_percent": 12, "third": null, "third_percent": 0, "fourth": null, "fourth_percent": 0, "nitrogen": 0}, "nominal_atomic_percent": {"O": 66.67, "Si": 29.33, "Ti": 4.0}, "method": "One cell of this glass, which learned potentials quenched from the melt and DFT then relaxed. One cell's values scatter about the glass's. Springs kept the hot anions from pairing. So fast a quench leaves more disorder than a real glass has, and the composition may really crystallise or unmix. VASP then calculated the cells in r²SCAN+rVV10 at one k-point, without spin. A cell counts as relaxed if no force is over 0.15 eV/Å. A learned potential proposes how the ions follow a strain or a field, and directions in which it slides are pinned. That can leave one cell's modulus a fifth too high. The moduli are Voigt's averages, an upper bound. Neighbours are counted within 1.32 times the cation's usual distance to its three nearest anions, and their means are over the cations. The mean bond length averages each kind of bond's median. The formation energy is from the elements' crystals and molecules, whose runs had their own cutoff and k-meshes, with no correction. The electrons' responses are plain r²SCAN's. The spectrum is of independent electrons on a finer mesh, with the empty bands raised by HSE06's shift. Tauc's line is fitted where α is 30,000 to 100,000 per cm, and no gap is given where it ends well below the cells' lowest transitions. The index is at 633 nm, from ε∞ in a finite field, with that spectrum's dispersion.", "check_against_measurements": {"summary": "Against measurements on dense films and bulk glasses of oxides and oxynitrides, this method's mean error, and its root-mean-square error in a change, were: density 1% low and 5% (45 cases); Young's modulus 18% low and 21% (29 cases); index 1% high and 3% (34 cases); dielectric constant κ 3% low and 37% (76 cases); Tauc gap 13% low and 23% (31 cases, and 1 with no value). Over amorphous materials of all sorts, they were 1% high and 2% for 50 bond lengths, and 1% high and 13% for 53 coordination numbers. No formation energy or thermal conductivity was compared.", "properties": {"density": {"bar": "met", "least_change_taken_as_resolved": "12%"}, "Young's modulus": {"bar": "missed, with an error in a change of 21% (23% among films), against a bar of 11% and 64% for predicting no change", "least_change_taken_as_resolved": "26%"}, "refractive index": {"bar": "missed, with an error in a change of 4.1% among films, against a bar of 3.5% and 19% for predicting no change", "least_change_taken_as_resolved": "7%"}, "dielectric constant κ": {"bar": "missed, with an error in a change of 37% (45% among films), against a bar of 15% and 90% for predicting no change", "least_change_taken_as_resolved": "45%"}, "Tauc gap": {"bar": "missed, with an error in a change of 23%, against a bar of 9% and 39% for predicting no change", "least_change_taken_as_resolved": "26%"}, "mean bond length": {"bar": "missed, with an error in a change of 2.7% among films, against a bar of 2% and 22% for predicting no change", "least_change_taken_as_resolved": "4%"}, "mean coordination number": {"bar": "missed, with an error in a change of 13% (15% among films), against a bar of 10% and 69% for predicting no change", "least_change_taken_as_resolved": "17%"}}}, "atoms_in_the_cell": {"O": 66, "Si": 29, "Ti": 4}, "density_g_per_cm3": 2.337, "youngs_modulus_gpa": 55.388, "mean_coordination": 4.0, "mean_bond_length_angstrom": 1.649, "formation_energy_ev_per_atom": -2.976, "static_dielectric_constant": 4.199, "refractive_index": 1.531, "tauc_gap_ev": 5.513, "bulk_modulus_gpa": 32.22, "shear_modulus_gpa": 22.822, "electronic_dielectric_constant": 2.305, "hse06_gap_between_levels_at_gamma_ev": 5.481, "failures": [], "structure_from_the_learned_potential": {"cubic_cell_side_angstrom": 11.383, "positions_angstrom": {"O": [[7.706, 9.664, 5.927], [6.894, 5.212, 3.709], [1.318, 8.688, 8.333], [2.558, 3.104, 7.985], [8.992, 7.234, 2.367], [2.37, 7.335, 1.852], [5.4, 9.896, 10.565], [8.779, 6.894, 9.597], [2.506, 4.931, 1.081], [7.617, 2.682, 0.957], [7.579, 4.755, 6.145], [5.666, 3.295, 10.628], [11.363, 3.461, 4.055], [10.278, 1.18, 4.907], [1.188, 7.414, 6.112], [7.532, 8.788, 0.54], [6.976, 0.909, 6.098], [10.203, 9.141, 9.763], [6.372, 7.169, 2.158], [3.318, 10.197, 9.05], [5.788, 10.195, 7.228], [6.209, 2.975, 7.499], [5.798, 4.606, 1.44], [1.489, 4.457, 9.98], [2.337, 3.342, 5.247], [2.635, 8.372, 4.146], [4.547, 0.978, 9.97], [5.437, 5.406, 7.77], [0.8, 0.616, 1.096], [3.839, 6.758, 6.005], [7.214, 0.624, 2.747], [7.687, 5.07, 11.173], [10.163, 1.564, 11.019], [0.582, 3.18, 0.758], [3.096, 9.185, 6.562], [1.023, 9.793, 10.964], [11.336, 9.783, 6.228], [1.824, 5.323, 3.582], [1.208, 1.642, 9.695], [7.329, 0.057, 0.197], [7.655, 9.344, 3.111], [7.916, 4.596, 8.675], [4.398, 1.532, 6.208], [0.46, 7.124, 10.455], [10.289, 7.77, 7.567], [5.338, 1.512, 1.089], [10.594, 8.518, 0.871], [3.918, 7.629, 8.456], [10.337, 0.448, 7.901], [3.16, 10.958, 0.237], [2.253, 2.887, 2.702], [5.728, 10.636, 4.445], [8.748, 3.291, 4.165], [3.178, 2.591, 0.158], [10.187, 1.907, 2.323], [6.206, 7.619, 6.99], [1.72, 9.866, 2.177], [10.13, 4.823, 10.301], [5.647, 10.152, 1.762], [6.167, 3.007, 4.84], [0.161, 7.899, 3.163], [7.985, 8.993, 8.443], [4.284, 5.855, 2.995], [11.179, 3.118, 8.412], [1.373, 0.88, 6.399], [11.094, 5.937, 1.374]], "Si": [[6.777, 4.488, 7.541], [11.065, 1.787, 0.963], [1.667, 10.673, 0.776], [6.94, 1.239, 1.264], [6.548, 10.534, 3.06], [1.34, 3.177, 9.032], [1.678, 8.416, 2.854], [5.846, 5.718, 2.602], [10.561, 7.339, 1.982], [7.41, 4.049, 4.687], [0.306, 8.421, 7.051], [2.176, 3.334, 1.147], [4.819, 6.836, 7.324], [10.109, 2.434, 3.876], [2.694, 7.88, 5.661], [5.898, 2.117, 6.168], [2.788, 5.874, 2.39], [8.649, 5.331, 9.904], [4.658, 2.11, 11.121], [6.945, 9.012, 7.238], [4.091, 10.834, 10.295], [6.499, 10.031, 0.35], [2.933, 8.929, 8.164], [7.676, 8.112, 2.041], [6.501, 10.788, 5.86], [1.555, 3.754, 3.915], [6.724, 3.912, 0.332], [11.31, 8.629, 10.818], [9.324, 8.183, 8.818]], "Ti": [[11.082, 0.207, 6.273], [0.278, 5.42, 11.047], [2.694, 2.114, 6.481], [10.827, 1.55, 9.278]]}}, "structure_relaxed_by_dft": {"cubic_cell_side_angstrom": 11.357, "positions_angstrom": {"O": [[7.638, 9.56, 5.93], [6.857, 5.2, 3.714], [1.271, 8.7, 8.308], [2.571, 3.079, 7.954], [8.974, 7.203, 2.367], [2.357, 7.35, 1.828], [5.398, 9.878, 10.513], [8.775, 6.906, 9.599], [2.508, 4.945, 1.052], [7.605, 2.687, 0.942], [7.535, 4.756, 6.155], [5.669, 3.313, 10.576], [0.018, 3.432, 4.077], [10.238, 1.173, 4.88], [1.166, 7.373, 6.112], [7.525, 8.753, 0.519], [6.987, 0.849, 6.081], [10.182, 9.159, 9.76], [6.356, 7.156, 2.148], [3.289, 10.169, 9.037], [5.731, 10.158, 7.228], [6.245, 2.919, 7.503], [5.771, 4.591, 1.443], [1.501, 4.446, 9.953], [2.409, 3.354, 5.215], [2.636, 8.331, 4.149], [4.541, 0.986, 9.909], [5.375, 5.329, 7.79], [0.796, 0.629, 1.08], [3.82, 6.705, 6.018], [7.183, 0.635, 2.736], [7.677, 5.092, 11.174], [10.13, 1.585, 10.975], [0.583, 3.193, 0.734], [3.083, 9.135, 6.561], [1.054, 9.753, 10.965], [11.328, 9.76, 6.148], [1.809, 5.328, 3.554], [1.197, 1.633, 9.664], [7.331, 0.054, 0.187], [7.649, 9.334, 3.087], [7.888, 4.606, 8.681], [4.419, 1.48, 6.206], [0.457, 7.111, 10.416], [10.219, 7.81, 7.542], [5.328, 1.514, 1.05], [10.57, 8.494, 0.877], [3.839, 7.571, 8.476], [10.335, 0.426, 7.854], [3.174, 10.953, 0.243], [2.267, 2.896, 2.669], [5.698, 10.585, 4.424], [8.75, 3.32, 4.169], [3.174, 2.607, 0.112], [10.164, 1.938, 2.307], [6.158, 7.563, 7.095], [1.73, 9.878, 2.204], [10.115, 4.809, 10.275], [5.639, 10.127, 1.735], [6.177, 2.973, 4.847], [0.164, 7.888, 3.17], [7.932, 9.015, 8.479], [4.263, 5.864, 2.987], [11.162, 3.109, 8.373], [1.388, 0.893, 6.363], [11.087, 5.914, 1.376]], "Si": [[6.749, 4.457, 7.554], [11.036, 1.804, 0.944], [1.681, 10.666, 0.788], [6.93, 1.243, 1.245], [6.528, 10.513, 3.041], [1.348, 3.168, 8.999], [1.677, 8.415, 2.859], [5.823, 5.711, 2.597], [10.545, 7.312, 1.988], [7.394, 4.047, 4.693], [0.279, 8.413, 7.016], [2.18, 3.345, 1.113], [4.763, 6.77, 7.365], [10.096, 2.444, 3.867], [2.677, 7.828, 5.662], [5.921, 2.069, 6.169], [2.775, 5.886, 2.366], [8.636, 5.343, 9.9], [4.654, 2.124, 11.055], [6.885, 8.971, 7.276], [4.086, 10.82, 10.26], [6.499, 10.001, 0.325], [2.893, 8.897, 8.165], [7.667, 8.089, 2.028], [6.46, 10.714, 5.85], [1.584, 3.753, 3.9], [6.71, 3.922, 0.33], [11.292, 8.615, 10.8], [9.286, 8.21, 8.82]], "Ti": [[11.075, 0.207, 6.224], [0.289, 5.409, 11.018], [2.725, 2.104, 6.446], [10.79, 1.541, 9.231]]}}, "run_times": ["melt and quench on the learned potential PET-MAD-S 1.6 (with VASP's single points, to correct its pressure), 6 runs (99 atoms): 4,666 to 8,478 s each on 4 vCPUs (AMD EPYC).", "r²SCAN+rVV10 relaxation in VASP, 6 runs (99 atoms): 265 to 2,709 s each on 16 vCPUs (AMD EPYC, Intel Xeon).", "r²SCAN response to a field in VASP, 4 runs (99 atoms): 759 to 1,898 s each on 16 vCPUs (AMD EPYC, Intel Xeon).", "r²SCAN response to a field in VASP (again, by damped steps, as the Born charges had missed their sum rule), 4 runs (99 atoms): 1,557 to 2,260 s each on 16 vCPUs (AMD EPYC, Intel Xeon).", "r²SCAN+rVV10 force constants in VASP, 4 runs (99 atoms): 568 to 784 s each on 16 vCPUs (AMD EPYC, Intel Xeon).", "r²SCAN+rVV10 elastic constants in VASP, 6 runs (99 atoms): 838 to 3,822 s each on 16 vCPUs (AMD EPYC, Intel Xeon).", "HSE06 levels in VASP, 4 runs (99 atoms): 162 to 326 s each on 16 vCPUs (AMD EPYC, Intel Xeon).", "r²SCAN optical spectrum in VASP, 4 runs (99 atoms): 366 to 592 s each on 16 vCPUs (AMD EPYC, Intel Xeon)."]}